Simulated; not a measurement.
{"material": "amorphous Ti₀.₆La₀.₄O₁.₈ on 4H-SiC", "family": "amorphous insulators on GaN and silicon carbide", "design": {"channel": "4H-SiC", "host": "Ti", "guest": "La", "share": 0.4, "nitrogen": 0}, "what": "band alignment of amorphous Ti₀.₆La₀.₄O₁.₈ on 4H-SiC(0001)", "method": "The line-up is the mean of 10 stacks in r²SCAN, and the insulator's edges are the median of 6 vibrating cells in dielectric-dependent PBE0. All were quenched with the learned potential PET-MAD. The channel's edges are HSE06's, with spin–orbit coupling. The code is our DFT code, but for the channel's lattice and spin–orbit shift and the permittivity, which are VASP's. The interfaces are abrupt, with no interlayer. A stack has a gap if r²SCAN gives it over 0.3 eV at its one k-point. The others are averaged in, and the barriers are unsound if they are the majority. The optical permittivity is from r²SCAN in VASP.", "check_against_measurements": {"summary": "Barriers for holes were compared with 18 photoemission values from three groups, mostly of simple oxides on GaN. A change of insulator within one group's values was 0.63 eV off, against 1.03 eV for predicting no change, but among the metal oxides alone it was hardly better than predicting no change. Barriers for electrons failed the same check (1.6 eV off, no better than no change), and oxynitrides, the interface's own dipole and the other properties are unchecked.", "properties": {"barrier for holes": {"bar": "missed, with an error in a change of 0.63 eV, where 0.5 was allowed and predicting no change gives 1.03", "least_change_taken_as_resolved": "0.65 eV"}}, "failed": {"barrier for electrons": "an error in a change of 1.63 eV, against a bar of 0.50 and 1.60 for predicting no change"}}, "known_limit": "Against 12 measured cases on GaN and SiC, ten of this method's conduction edges were within about 0.8 eV, as often high as low. MgO's was about 3 eV too low, and that of an oxide of Al and Ti 1.5 eV too high. So a change in the barrier for electrons between insulators was no better than predicting none.", "caveats": ["By our own rule, a cell is partly crystallised if its cations' strongest Bragg peak is over half a perfect crystal's. Glassy ones have 0.15 to 0.4 of it, and some lie between.", "The hybrid's gaps of these glasses can miss those of real films by about 2 eV either way. Silica's is 9.9 eV against a measured 8.9 (Afanas'ev and Stesmans, 2000), and MgO's barriers on GaN are 2.3 eV for holes and 0.1 for electrons, against a measured 1.2 and 2.8 (Supardan and colleagues, 2019)."], "percent_of_stacks_with_a_gap": 100.0, "channel_gap_ev": 3.137, "values": {"electron_barrier_ev": -0.216, "hole_barrier_ev": 2.109, "insulator_gap_ev": 5.03, "density_g_cm3": 4.692, "optical_permittivity": 4.375}, "standard_errors_of_sampling": {"electron_barrier_ev": 0.1, "hole_barrier_ev": 0.098, "insulator_gap_ev": 0.065, "density_g_cm3": 0.038, "optical_permittivity": 0.037}, "partly_crystallised_but_counted_with_the_rest": {"stacks": "0 of 10", "cells_of_the_glass": "0 of 6"}, "definitions": "The barrier for holes is the channel's valence edge less the insulator's, and that for electrons is the insulator's conduction edge less the channel's. By our own rule, the glass's valence edge passes over one filled level for every 20 anions, which in oxides usually puts it 0.2 to 0.7 eV under the highest, and with nitrogen can put it further. Its conduction edge passes over up to as many empty levels that are spread over fewer than ten atoms.", "run_times": ["r²SCAN and HSE06 on the channel's crystal in our DFT code (8 atoms): 8 s on 16 vCPUs (Intel Xeon).", "melt, quench and vibrations of the glass with PET-MAD, 6 runs (98 atoms): 758 to 932 s each on 4 vCPUs (Intel Xeon).", "r²SCAN relaxation of the glass in our DFT code, 6 runs (98 atoms): 260 to 879 s each on 16 vCPUs (AMD EPYC, Intel Xeon).", "levels of the glass in our DFT code, once with HSE06 and twice with dielectric-dependent PBE0, 6 runs (98 atoms): 252 to 942 s each on 16 vCPUs (AMD EPYC, Intel Xeon).", "melt and quench of the insulator on the channel with PET-MAD, 10 runs (278 atoms): 784 to 2,990 s each on 16 vCPUs (AMD EPYC, Intel Xeon).", "r²SCAN relaxation of the stack in our DFT code, 10 runs (374 atoms): 285 to 459 s each on 16 vCPUs (Intel Xeon)."]}